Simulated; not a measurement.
{"material": "RhSn on SiGe(110)", "family": "metallic compounds on silicon and germanium", "design": {"semiconductor": "SiGe", "face": "(110)", "contact": "RhSn"}, "name": "RhSn on SiGe(110)", "semiconductor": "SiGe", "semiconductor_face": "(110)", "contact": "RhSn", "contact_structure": "relaxed from COD 1538742", "contact_space_group": "P2_13", "spin": "none, so any magnetic order is left out", "terminating_element": null, "segregated_element": null, "method": "Periodic cells of alternating semiconductor and contact, each with two interfaces and its own orientation of the contact, which takes the strain. The learned potential PET-MAD chose each cell's endings and arrangement. Our DFT code then relaxed all but the semiconductor's middle in r²SCAN (PAW, 480 eV). A barrier joins r²SCAN's Fermi level to the bulk's HSE06 band edges through the electrostatic potential in that middle, with spin–orbit coupling in the valence edge. It and the interface energy are means of the cell's two interfaces. The interface energy is against the bulk semiconductor and the strained contact, whose strain energy is the learned potential's, at the chemical potentials given, which are in the middle of any range that is left free, and against the pure element for any added atoms. That with no reservoir has each cell at the potentials that favour it least, of those that the two crystals allow. A relaxation has settled once its forces are under 0.12 eV/Å and the next step promises under 0.03 eV, or once they are under 0.35 eV/Å and two steps have gained under 0.03 eV.", "check_against_measurements": {"summary": "This method failed its comparison with measurements on such contacts. Against published barriers of 12 compound contacts on Si and Ge, half of them sputtered nitrides and most with one reading, it was 0.30 eV off (root mean square). The difference between two contacts was 0.36 eV off, which is worse than the 0.26 eV of predicting none, and had the right sign in only 7 of 18 pairs that differ by 0.2 eV or more. Three of the nitrides, including the worst miss, had an amorphous layer at the interface, which the calculation lacks, but it fails without them too. SiGe and interface energies are unchecked. So these values are this method's, and aren't known to be a real contact's.", "properties": {}}, "notes": ["every interface is clean and at 0 K; the search lets the outer 3 to 4 Å of each crystal mix, which for a reactive metal can take up most or all of the contact, as that may be only 11 Å thick", "the search is short and can miss the lowest arrangement, and the barriers have no image lowering or band bending", "the k-mesh is shifted to leave out the zone's centre, so states at a band's very edge aren't sampled; a negative barrier means that the Fermi level lies in the band, and its size is rough", "VASP supplied the band edges' small steps from the k-mesh to the true extrema, and the spin–orbit shift", "SiGe is an ordered crystal, which stands for the alloy with equal parts"], "caution": "Some of these results are doubtful; see the notes after them.", "electron_barrier_eV": 0.74, "hole_barrier_eV": 0.29, "hse06_band_gap_eV": 1.03, "interface_energy_J_per_m2": 0.12, "interface_energy_with_no_reservoir_J_per_m2": 0.65, "values_are": "means over the cells", "cells_without_a_result": 0, "barrier_standard_error_eV": 0.16, "barrier_standard_error_is": "from these cells' scatter", "chemical_potentials_against_the_elements_eV": {"Si": 0.01, "Ge": 0.01, "Rh": -0.52, "Sn": -0.52}, "cells": [{"contact_face": "(110)", "contact_strains_percent": [-6.8, -6.8], "area_angstrom2": 65.2, "formula": "Ge39Rh34Si39Sn26", "electron_barrier_eV": 0.9, "hole_barrier_eV": 0.13, "interface_energy_J_per_m2": 0.04, "k_mesh": [4, 4, 1], "largest_force_eV_per_angstrom": 0.049, "relaxation_settled": true, "thickest_mixed_layer_angstrom": 2.4, "contact_atoms": 60, "contact_atoms_over_3.6_angstrom_from_the_semiconductors": 35, "structure_from_the_learned_potential": {"lattice_angstrom": [[3.921, 5.545, 0.0], [-7.841, 5.545, 0.0], [-3.438, 3.909, 40.623]], "species": ["Sn", "Sn", "Sn", "Sn", "Rh", "Rh", "Sn", "Sn", "Rh", "Rh", "Rh", "Si", "Rh", "Rh", "Sn", "Ge", "Rh", "Ge", "Si", "Ge", "Rh", "Si", "Rh", "Ge", "Si", "Si", "Ge", "Si", "Ge", "Si", "Ge", "Si", "Ge", "Si", "Ge", "Si", "Si", "Si", "Ge", "Ge", "Ge", "Si", "Si", "Si", "Ge", "Ge", "Ge", "Si", "Si", "Si", "Ge", "Ge", "Ge", "Si", "Si", "Si", "Ge", "Ge", "Ge", "Si", "Si", "Si", "Ge", "Ge", "Ge", "Si", "Si", "Si", "Ge", "Ge", "Ge", "Si", "Si", "Si", "Ge", "Ge", "Ge", "Si", "Ge", "Ge", "Si", "Ge", "Si", "Ge", "Si", "Si", "Ge", "Ge", "Si", "Ge", "Ge", "Ge", "Rh", "Rh", "Rh", "Si", "Si", "Rh", "Si", "Rh", "Rh", "Sn", "Sn", "Rh", "Sn", "Rh", "Sn", "Sn", "Sn", "Sn", "Sn", "Sn", "Rh", "Rh", "Rh", "Rh", "Rh", "Rh", "Rh", "Rh", "Sn", "Sn", "Sn", "Sn", "Sn", "Sn", "Sn", "Sn", "Rh", "Rh", "Rh", "Rh", "Rh", "Rh", "Rh", "Rh", "Sn", "Sn"], "cartesian_positions_angstrom": [[-1.352, 8.216, -16.553], [2.67, 5.543, -16.675], [-2.249, 2.747, -16.172], [-6.212, 5.53, -16.188], [0.17, 2.122, -15.534], [-3.895, 4.714, -15.344], [-4.204, 7.719, -15.105], [0.352, 4.719, -14.914], [-1.641, 6.376, -14.526], [-2.33, 9.215, -14.152], [2.502, 3.878, -13.363], [-0.33, 8.179, -13.624], [-1.893, 3.434, -13.574], [-5.876, 6.33, -13.491], [-0.742, 0.978, -13.417], [-3.541, 5.653, -13.143], [0.729, 6.297, -12.621], [0.048, 3.983, -11.944], [-6.015, 7.879, -11.822], [-3.37, 9.948, -11.984], [-4.865, 4.01, -11.602], [-2.767, 2.901, -11.437], [-2.119, 5.276, -11.288], [-1.674, 7.514, -10.211], [-7.755, 5.581, -9.875], [-0.094, 5.545, -9.9], [1.928, 6.856, -9.817], [-3.956, 5.323, -9.843], [-5.757, 6.93, -9.665], [-1.96, 8.304, -7.929], [-3.895, 9.739, -7.888], [-1.981, 2.722, -7.831], [-0.052, 4.159, -7.891], [1.964, 2.847, -7.809], [-3.91, 4.135, -7.776], [-3.918, 5.554, -5.867], [-7.823, 5.546, -5.894], [-0.013, 5.532, -5.905], [-1.962, 6.94, -5.921], [-5.873, 6.953, -5.88], [1.965, 6.907, -5.868], [-1.96, 8.317, -3.921], [-5.881, 8.317, -3.921], [-1.96, 2.772, -3.921], [-3.921, 4.158, -3.921], [-3.921, 9.703, -3.921], [0.0, 4.158, -3.921], [-3.921, 5.545, -1.96], [0.0, 0.0, -1.96], [0.0, 5.545, -1.96], [-1.96, 6.931, -1.96], [-5.881, 6.931, -1.96], [1.96, 6.931, -1.96], [-1.96, 8.317, 0.0], [-5.881, 8.317, 0.0], [-1.96, 2.772, 0.0], [-3.921, 4.158, 0.0], [-3.921, 9.703, 0.0], [0.0, 4.158, 0.0], [-3.921, 5.545, 1.96], [-7.841, 5.545, 1.96], [0.0, 5.545, 1.96], [-1.96, 6.931, 1.96], [-5.881, 6.931, 1.96], [1.96, 6.931, 1.96], [-1.96, 8.317, 3.921], [1.96, 2.772, 3.921], [-1.96, 2.772, 3.921], [-3.921, 4.158, 3.921], [-3.921, 9.703, 3.921], [0.0, 4.158, 3.921], [-3.918, 5.549, 5.912], [-7.861, 5.53, 5.883], [0.003, 5.522, 5.919], [-1.944, 6.928, 5.857], [-5.896, 6.918, 5.885], [1.949, 6.936, 5.89], [-1.911, 8.353, 7.779], [-0.01, 4.153, 7.912], [-3.954, 9.637, 7.813], [-1.977, 2.794, 7.845], [-3.889, 4.227, 7.926], [-5.934, 8.274, 7.867], [-1.833, 6.915, 9.656], [0.054, 5.39, 10.004], [-4.017, 11.061, 9.719], [1.883, 6.973, 9.8], [-5.941, 6.886, 9.843], [-3.89, 5.64, 9.966], [-0.875, 8.503, 11.302], [-1.864, 4.742, 13.067], [-4.994, 9.897, 11.601], [-2.381, 2.694, 11.936], [-4.114, 5.15, 12.232], [-5.677, 7.628, 12.153], [-3.355, 7.38, 12.54], [-0.185, 2.049, 12.346], [0.375, 4.394, 12.178], [0.267, 6.653, 13.067], [-1.602, 8.373, 13.616], [2.532, 5.909, 13.473], [-6.478, 5.386, 13.607], [-1.878, 6.276, 15.286], [-4.336, 7.125, 14.672], [-6.238, 9.061, 14.613], [0.603, 7.227, 15.328], [-0.875, 9.292, 16.022], [3.049, 6.258, 16.036], [-1.897, 3.593, 16.549], [-5.896, 6.44, 16.646], [0.459, 5.479, 17.296], [-3.626, 8.378, 16.991], [0.47, 2.916, 17.229], [-3.472, 5.687, 17.327], [-1.191, 7.324, 17.991], [-5.079, 10.095, 18.196], [-2.11, 1.837, 18.538], [-6.061, 4.553, 18.434], [-1.301, 4.561, 19.173], [-5.262, 7.336, 19.176], [-3.785, 3.741, 19.241], [-7.702, 6.513, 19.307], [1.078, 3.751, 20.086], [-2.84, 6.578, 19.922], [0.097, 6.524, 20.471], [-3.827, 9.32, 20.513], [-1.492, 2.812, 21.24], [-5.436, 5.622, 21.261], [2.47, 5.756, 21.388], [-1.442, 8.571, 21.254], [-3.06, 4.662, 21.951], [-7.018, 7.424, 22.135], [-0.071, 4.701, 22.427], [-4.03, 7.515, 22.376], [0.7, 7.429, 23.18], [-3.19, 10.193, 23.297], [-1.758, 6.65, 23.078], [-5.677, 9.394, 23.392]]}, "structure_relaxed_in_r2scan": {"lattice_angstrom": [[3.921, 5.545, 0.0], [-7.841, 5.545, 0.0], [-3.433, 3.89, 40.62]], "species": ["Sn", "Sn", "Sn", "Sn", "Rh", "Rh", "Sn", "Sn", "Rh", "Rh", "Rh", "Si", "Rh", "Rh", "Sn", "Ge", "Rh", "Ge", "Si", "Ge", "Rh", "Si", "Rh", "Ge", "Si", "Si", "Ge", "Si", "Ge", "Si", "Ge", "Si", "Ge", "Si", "Ge", "Si", "Si", "Si", "Ge", "Ge", "Ge", "Si", "Si", "Si", "Ge", "Ge", "Ge", "Si", "Si", "Si", "Ge", "Ge", "Ge", "Si", "Si", "Si", "Ge", "Ge", "Ge", "Si", "Si", "Si", "Ge", "Ge", "Ge", "Si", "Si", "Si", "Ge", "Ge", "Ge", "Si", "Si", "Si", "Ge", "Ge", "Ge", "Si", "Ge", "Ge", "Si", "Ge", "Si", "Ge", "Si", "Si", "Ge", "Ge", "Si", "Ge", "Ge", "Ge", "Rh", "Rh", "Rh", "Si", "Si", "Rh", "Si", "Rh", "Rh", "Sn", "Sn", "Rh", "Sn", "Rh", "Sn", "Sn", "Sn", "Sn", "Sn", "Sn", "Rh", "Rh", "Rh", "Rh", "Rh", "Rh", "Rh", "Rh", "Sn", "Sn", "Sn", "Sn", "Sn", "Sn", "Sn", "Sn", "Rh", "Rh", "Rh", "Rh", "Rh", "Rh", "Rh", "Rh", "Sn", "Sn"], "cartesian_positions_angstrom": [[-1.346, 8.253, -16.596], [2.679, 5.583, -16.668], [-2.243, 2.768, -16.163], [-6.23, 5.552, -16.186], [0.184, 2.149, -15.442], [-3.912, 4.722, -15.311], [-4.211, 7.612, -15.148], [0.315, 4.734, -14.905], [-1.664, 6.37, -14.564], [-2.367, 9.188, -14.248], [2.493, 3.825, -13.477], [-0.371, 8.201, -13.673], [-1.948, 3.452, -13.555], [-5.91, 6.27, -13.426], [-0.784, 0.982, -13.362], [-3.532, 5.692, -13.095], [0.659, 6.336, -12.642], [0.016, 4.015, -11.894], [-6.062, 7.908, -11.848], [-3.41, 9.934, -12.046], [-4.916, 3.922, -11.617], [-2.763, 2.888, -11.416], [-2.066, 5.321, -11.291], [-1.638, 7.497, -10.149], [-7.752, 5.554, -9.884], [-0.049, 5.56, -9.826], [1.954, 6.883, -9.762], [-3.959, 5.264, -9.909], [-5.738, 6.915, -9.713], [-1.958, 8.326, -7.886], [-3.902, 9.743, -7.875], [-1.957, 2.732, -7.779], [-0.018, 4.147, -7.857], [1.984, 2.808, -7.815], [-3.89, 4.147, -7.795], [-3.913, 5.555, -5.867], [-7.822, 5.548, -5.886], [-0.005, 5.534, -5.89], [-1.956, 6.937, -5.909], [-5.869, 6.947, -5.874], [1.97, 6.902, -5.846], [-1.96, 8.317, -3.921], [-5.881, 8.317, -3.921], [-1.96, 2.772, -3.921], [-3.921, 4.158, -3.921], [-3.921, 9.703, -3.921], [0.0, 4.158, -3.921], [-3.921, 5.545, -1.96], [0.0, 0.0, -1.96], [0.0, 5.545, -1.96], [-1.96, 6.931, -1.96], [-5.881, 6.931, -1.96], [1.96, 6.931, -1.96], [-1.96, 8.317, 0.0], [-5.881, 8.317, 0.0], [-1.96, 2.772, 0.0], [-3.921, 4.158, 0.0], [-3.921, 9.703, 0.0], [0.0, 4.158, 0.0], [-3.921, 5.545, 1.96], [-7.841, 5.545, 1.96], [0.0, 5.545, 1.96], [-1.96, 6.931, 1.96], [-5.881, 6.931, 1.96], [1.96, 6.931, 1.96], [-1.96, 8.317, 3.921], [1.96, 2.772, 3.921], [-1.96, 2.772, 3.921], [-3.921, 4.158, 3.921], [-3.921, 9.703, 3.921], [0.0, 4.158, 3.921], [-3.914, 5.557, 5.899], [-7.856, 5.527, 5.877], [0.0, 5.532, 5.906], [-1.944, 6.932, 5.848], [-5.893, 6.914, 5.89], [1.955, 6.929, 5.885], [-1.905, 8.355, 7.754], [-0.004, 4.161, 7.897], [-3.952, 9.634, 7.796], [-1.967, 2.787, 7.838], [-3.88, 4.219, 7.897], [-5.935, 8.282, 7.862], [-1.823, 6.898, 9.626], [0.06, 5.387, 9.989], [-4.015, 11.051, 9.707], [1.889, 6.979, 9.82], [-5.944, 6.856, 9.821], [-3.9, 5.645, 9.912], [-0.849, 8.496, 11.263], [-1.836, 4.852, 12.966], [-4.932, 9.852, 11.618], [-2.351, 2.708, 11.962], [-4.078, 5.12, 12.191], [-5.7, 7.619, 12.147], [-3.351, 7.405, 12.485], [-0.164, 2.036, 12.383], [0.395, 4.372, 12.165], [0.281, 6.656, 13.045], [-1.589, 8.361, 13.576], [2.533, 5.896, 13.464], [-6.458, 5.353, 13.517], [-1.848, 6.264, 15.279], [-4.287, 7.107, 14.627], [-6.154, 9.081, 14.65], [0.632, 7.247, 15.285], [-0.891, 9.28, 15.984], [3.042, 6.304, 16.015], [-1.914, 3.604, 16.57], [-5.915, 6.454, 16.564], [0.468, 5.502, 17.271], [-3.634, 8.373, 16.954], [0.479, 2.955, 17.192], [-3.5, 5.698, 17.318], [-1.202, 7.318, 17.971], [-5.053, 10.105, 18.164], [-2.136, 1.826, 18.575], [-6.058, 4.554, 18.355], [-1.32, 4.565, 19.16], [-5.274, 7.346, 19.112], [-3.82, 3.742, 19.248], [-7.703, 6.524, 19.288], [1.074, 3.771, 20.034], [-2.852, 6.601, 19.907], [0.068, 6.532, 20.502], [-3.843, 9.325, 20.517], [-1.5, 2.81, 21.229], [-5.437, 5.633, 21.219], [2.461, 5.766, 21.404], [-1.463, 8.585, 21.312], [-3.059, 4.665, 21.923], [-7.001, 7.419, 22.1], [-0.078, 4.692, 22.41], [-4.038, 7.505, 22.387], [0.673, 7.422, 23.216], [-3.198, 10.177, 23.353], [-1.782, 6.635, 23.111], [-5.693, 9.393, 23.383]]}}, {"contact_face": "(110)", "contact_strains_percent": [-6.8, -6.8], "area_angstrom2": 65.2, "formula": "Ge43Rh35Si41Sn27", "electron_barrier_eV": 0.59, "hole_barrier_eV": 0.45, "interface_energy_J_per_m2": 0.2, "depth_of_the_deepest_atom_whose_bonding_differs_from_the_bulks_angstrom": 4.0, "k_mesh": [4, 4, 1], "largest_force_eV_per_angstrom": 0.091, "relaxation_settled": true, "thickest_mixed_layer_angstrom": 3.2, "contact_atoms": 62, "contact_atoms_over_3.6_angstrom_from_the_semiconductors": 35, "structure_from_the_learned_potential": {"lattice_angstrom": [[3.921, 5.545, 0.0], [-7.841, 5.545, 0.0], [-0.418, 0.46, 42.701]], "species": ["Sn", "Sn", "Sn", "Sn", "Rh", "Rh", "Sn", "Sn", "Rh", "Rh", "Rh", "Sn", "Rh", "Rh", "Si", "Ge", "Si", "Ge", "Ge", "Ge", "Rh", "Rh", "Si", "Ge", "Si", "Si", "Si", "Ge", "Ge", "Ge", "Ge", "Si", "Si", "Ge", "Si", "Si", "Ge", "Si", "Si", "Ge", "Ge", "Si", "Si", "Si", "Ge", "Ge", "Ge", "Si", "Si", "Si", "Ge", "Ge", "Ge", "Si", "Si", "Si", "Ge", "Ge", "Ge", "Si", "Si", "Si", "Ge", "Ge", "Ge", "Si", "Si", "Si", "Ge", "Ge", "Ge", "Si", "Si", "Si", "Ge", "Ge", "Ge", "Si", "Si", "Si", "Ge", "Ge", "Ge", "Ge", "Si", "Ge", "Ge", "Si", "Si", "Ge", "Ge", "Rh", "Si", "Ge", "Rh", "Ge", "Si", "Si", "Rh", "Rh", "Ge", "Rh", "Si", "Rh", "Rh", "Si", "Ge", "Rh", "Sn", "Sn", "Rh", "Rh", "Sn", "Sn", "Sn", "Sn", "Sn", "Sn", "Sn", "Sn", "Rh", "Rh", "Rh", "Rh", "Rh", "Rh", "Rh", "Rh", "Sn", "Sn", "Sn", "Sn", "Sn", "Sn", "Sn", "Sn", "Rh", "Rh", "Rh", "Rh", "Rh", "Rh", "Rh", "Rh", "Sn", "Sn"], "cartesian_positions_angstrom": [[3.06, 4.719, -18.655], [-0.758, 7.503, -18.338], [0.129, 4.687, -18.343], [-3.756, 7.436, -18.132], [1.661, 2.622, -17.593], [-2.178, 5.316, -17.474], [-6.149, 5.573, -17.093], [-1.975, 2.494, -17.106], [-4.313, 3.783, -16.212], [-4.068, 9.518, -16.089], [-4.065, 6.604, -15.572], [1.149, 4.038, -15.445], [-0.058, 1.545, -15.397], [-0.245, 6.46, -15.402], [-2.385, 4.969, -15.22], [-2.153, 8.065, -15.117], [-3.563, 10.664, -14.122], [-2.13, 1.742, -14.175], [-5.93, 7.106, -13.94], [-4.815, 4.815, -13.933], [-0.892, 4.06, -13.696], [-3.798, 8.397, -13.322], [-0.593, 6.3, -13.131], [3.179, 4.839, -11.989], [-1.979, 7.836, -11.952], [-2.092, 2.872, -11.991], [-5.645, 8.103, -11.772], [0.6, 4.39, -11.746], [-4.175, 3.959, -11.717], [-1.906, 1.6, -9.858], [-1.994, 6.773, -9.819], [3.876, 5.633, -9.846], [-3.966, 5.407, -9.808], [-5.836, 6.873, -9.76], [0.12, 5.613, -9.763], [-1.995, 8.252, -7.9], [-3.922, 9.71, -7.906], [-5.872, 8.318, -7.836], [-1.925, 2.854, -7.838], [0.055, 4.211, -7.815], [-3.957, 4.102, -7.818], [-3.936, 5.53, -5.883], [-7.838, 5.534, -5.905], [0.017, 5.578, -5.861], [-1.978, 6.925, -5.891], [-5.878, 6.927, -5.878], [1.986, 6.953, -5.901], [-1.96, 8.317, -3.921], [-5.881, 8.317, -3.921], [-1.96, 2.772, -3.921], [-3.921, 4.158, -3.921], [-3.921, 9.703, -3.921], [0.0, 4.158, -3.921], [-3.921, 5.545, -1.96], [0.0, 0.0, -1.96], [0.0, 5.545, -1.96], [-1.96, 6.931, -1.96], [-5.881, 6.931, -1.96], [1.96, 6.931, -1.96], [-1.96, 8.317, 0.0], [-5.881, 8.317, 0.0], [-1.96, 2.772, 0.0], [-3.921, 4.158, 0.0], [-3.921, 9.703, 0.0], [0.0, 4.158, 0.0], [-3.921, 5.545, 1.96], [-7.841, 5.545, 1.96], [0.0, 5.545, 1.96], [-1.96, 6.931, 1.96], [-5.881, 6.931, 1.96], [1.96, 6.931, 1.96], [-1.96, 8.317, 3.921], [1.96, 2.772, 3.921], [-1.96, 2.772, 3.921], [-3.921, 4.158, 3.921], [-3.921, 9.703, 3.921], [0.0, 4.158, 3.921], [-3.893, 5.553, 5.899], [-7.864, 5.54, 5.878], [-0.015, 5.561, 5.867], [-1.955, 6.978, 5.974], [-5.883, 6.887, 5.853], [1.952, 6.914, 5.835], [-0.052, 4.071, 7.731], [-2.048, 2.721, 7.788], [-3.992, 9.764, 7.873], [-3.918, 4.274, 7.928], [-5.855, 8.191, 7.854], [-1.971, 8.457, 7.96], [1.824, 6.491, 9.429], [-5.63, 6.228, 9.621], [0.477, 2.655, 9.773], [-0.298, 5.077, 9.938], [-2.77, 5.287, 10.04], [-3.991, 10.755, 10.161], [-2.484, 8.611, 10.35], [-5.176, 8.715, 10.497], [-3.171, 3.376, 11.46], [-3.963, 6.891, 11.452], [0.586, 6.565, 11.621], [-0.775, 1.702, 11.672], [-0.818, 4.077, 12.011], [2.148, 4.859, 12.162], [-1.391, 8.561, 12.475], [1.587, 2.56, 12.528], [-5.539, 5.506, 12.77], [-1.833, 6.129, 12.853], [-0.0, 0.249, 13.471], [-3.87, 8.646, 13.641], [-3.108, 2.285, 14.085], [1.038, 5.193, 14.191], [-1.728, 4.435, 14.708], [0.326, 2.667, 14.86], [-4.133, 5.417, 15.204], [2.898, 5.54, 16.017], [-1.263, 8.211, 16.124], [-4.094, 8.144, 16.537], [-0.105, 5.43, 16.591], [-2.342, 3.43, 17.133], [-6.343, 6.325, 17.371], [-2.51, 6.127, 17.334], [1.405, 3.354, 17.314], [-0.86, 1.674, 18.222], [-4.726, 4.496, 18.011], [0.102, 7.21, 18.484], [-3.833, 9.956, 18.444], [-0.716, 4.464, 19.173], [-4.602, 7.249, 19.276], [1.755, 5.238, 19.304], [-2.145, 8.097, 19.257], [-3.114, 5.255, 20.032], [0.83, 2.487, 20.075], [-2.148, 2.472, 20.492], [-6.045, 5.25, 20.521], [-0.552, 6.203, 21.247], [-4.389, 8.918, 21.386], [-4.526, 3.248, 21.349], [-0.579, 0.436, 21.325], [1.049, 4.361, 22.019], [-2.811, 7.15, 22.303], [-1.969, 4.306, 22.352], [-5.858, 7.045, 22.473], [1.133, 7.156, 23.199], [-2.752, 9.912, 23.409], [-0.311, 2.381, 23.166], [-4.206, 5.113, 23.286]]}, "structure_relaxed_in_r2scan": {"lattice_angstrom": [[3.921, 5.545, 0.0], [-7.841, 5.545, 0.0], [-0.426, 0.45, 42.724]], "species": ["Sn", "Sn", "Sn", "Sn", "Rh", "Rh", "Sn", "Sn", "Rh", "Rh", "Rh", "Sn", "Rh", "Rh", "Si", "Ge", "Si", "Ge", "Ge", "Ge", "Rh", "Rh", "Si", "Ge", "Si", "Si", "Si", "Ge", "Ge", "Ge", "Ge", "Si", "Si", "Ge", "Si", "Si", "Ge", "Si", "Si", "Ge", "Ge", "Si", "Si", "Si", "Ge", "Ge", "Ge", "Si", "Si", "Si", "Ge", "Ge", "Ge", "Si", "Si", "Si", "Ge", "Ge", "Ge", "Si", "Si", "Si", "Ge", "Ge", "Ge", "Si", "Si", "Si", "Ge", "Ge", "Ge", "Si", "Si", "Si", "Ge", "Ge", "Ge", "Si", "Si", "Si", "Ge", "Ge", "Ge", "Ge", "Si", "Ge", "Ge", "Si", "Si", "Ge", "Ge", "Rh", "Si", "Ge", "Rh", "Ge", "Si", "Si", "Rh", "Rh", "Ge", "Rh", "Si", "Rh", "Rh", "Si", "Ge", "Rh", "Sn", "Sn", "Rh", "Rh", "Sn", "Sn", "Sn", "Sn", "Sn", "Sn", "Sn", "Sn", "Rh", "Rh", "Rh", "Rh", "Rh", "Rh", "Rh", "Rh", "Sn", "Sn", "Sn", "Sn", "Sn", "Sn", "Sn", "Sn", "Rh", "Rh", "Rh", "Rh", "Rh", "Rh", "Rh", "Rh", "Sn", "Sn"], "cartesian_positions_angstrom": [[3.06, 4.714, -18.672], [-0.74, 7.494, -18.324], [0.13, 4.69, -18.353], [-3.74, 7.434, -18.104], [1.66, 2.622, -17.605], [-2.168, 5.297, -17.443], [-6.158, 5.594, -17.088], [-1.944, 2.515, -17.151], [-4.345, 3.788, -16.157], [-4.055, 9.524, -16.091], [-4.064, 6.575, -15.539], [1.168, 4.052, -15.47], [-0.09, 1.511, -15.406], [-0.24, 6.439, -15.432], [-2.376, 4.946, -15.188], [-2.156, 8.011, -15.109], [-3.615, 10.677, -14.09], [-2.188, 1.829, -14.249], [-5.957, 7.167, -13.968], [-4.847, 4.865, -13.902], [-0.875, 4.011, -13.698], [-3.82, 8.385, -13.331], [-0.521, 6.278, -13.126], [3.227, 4.812, -11.935], [-1.978, 7.813, -11.974], [-2.153, 2.859, -12.017], [-5.663, 8.114, -11.744], [0.602, 4.398, -11.739], [-4.214, 3.979, -11.698], [-1.918, 1.594, -9.857], [-1.995, 6.774, -9.826], [3.887, 5.632, -9.802], [-3.971, 5.408, -9.779], [-5.83, 6.888, -9.733], [0.112, 5.604, -9.742], [-1.996, 8.243, -7.892], [-3.916, 9.706, -7.878], [-5.868, 8.321, -7.812], [-1.929, 2.849, -7.831], [0.053, 4.202, -7.803], [-3.96, 4.09, -7.808], [-3.937, 5.521, -5.882], [-7.832, 5.534, -5.896], [0.016, 5.573, -5.86], [-1.98, 6.918, -5.888], [-5.875, 6.926, -5.869], [1.988, 6.95, -5.898], [-1.96, 8.317, -3.921], [-5.881, 8.317, -3.921], [-1.96, 2.772, -3.921], [-3.921, 4.158, -3.921], [-3.921, 9.703, -3.921], [0.0, 4.158, -3.921], [-3.921, 5.545, -1.96], [0.0, 0.0, -1.96], [0.0, 5.545, -1.96], [-1.96, 6.931, -1.96], [-5.881, 6.931, -1.96], [1.96, 6.931, -1.96], [-1.96, 8.317, 0.0], [-5.881, 8.317, 0.0], [-1.96, 2.772, 0.0], [-3.921, 4.158, 0.0], [-3.921, 9.703, 0.0], [0.0, 4.158, 0.0], [-3.921, 5.545, 1.96], [-7.841, 5.545, 1.96], [0.0, 5.545, 1.96], [-1.96, 6.931, 1.96], [-5.881, 6.931, 1.96], [1.96, 6.931, 1.96], [-1.96, 8.317, 3.921], [1.96, 2.772, 3.921], [-1.96, 2.772, 3.921], [-3.921, 4.158, 3.921], [-3.921, 9.703, 3.921], [0.0, 4.158, 3.921], [-3.889, 5.568, 5.871], [-7.855, 5.568, 5.861], [-0.024, 5.581, 5.848], [-1.959, 7.0, 5.975], [-5.872, 6.901, 5.852], [1.951, 6.924, 5.832], [-0.04, 4.099, 7.728], [-2.054, 2.742, 7.778], [-4.005, 9.808, 7.865], [-3.938, 4.311, 7.904], [-5.858, 8.259, 7.812], [-1.982, 8.488, 7.96], [1.805, 6.514, 9.41], [-5.619, 6.15, 9.681], [0.487, 2.585, 9.704], [-0.292, 5.068, 9.959], [-2.772, 5.269, 10.059], [-4.021, 10.754, 10.177], [-2.486, 8.615, 10.367], [-5.178, 8.683, 10.439], [-3.188, 3.39, 11.514], [-3.973, 6.892, 11.443], [0.56, 6.576, 11.608], [-0.815, 1.733, 11.652], [-0.836, 4.094, 12.026], [2.103, 4.845, 12.106], [-1.417, 8.558, 12.522], [1.541, 2.555, 12.463], [-5.526, 5.521, 12.729], [-1.892, 6.11, 12.876], [0.01, 0.213, 13.382], [-3.95, 8.618, 13.622], [-3.076, 2.216, 14.086], [1.11, 5.126, 14.185], [-1.728, 4.395, 14.69], [0.316, 2.625, 14.829], [-4.125, 5.407, 15.202], [2.93, 5.514, 16.014], [-1.271, 8.159, 16.063], [-4.062, 8.107, 16.534], [-0.092, 5.423, 16.576], [-2.328, 3.403, 17.11], [-6.348, 6.376, 17.36], [-2.498, 6.074, 17.342], [1.443, 3.397, 17.253], [-0.868, 1.659, 18.22], [-4.749, 4.494, 17.868], [0.11, 7.217, 18.46], [-3.801, 9.968, 18.399], [-0.688, 4.447, 19.16], [-4.563, 7.219, 19.243], [1.779, 5.216, 19.311], [-2.116, 8.11, 19.266], [-3.12, 5.188, 19.967], [0.847, 2.455, 20.066], [-2.127, 2.441, 20.506], [-6.018, 5.243, 20.535], [-0.565, 6.2, 21.236], [-4.37, 8.885, 21.385], [-4.513, 3.226, 21.397], [-0.566, 0.389, 21.367], [1.031, 4.359, 22.03], [-2.817, 7.143, 22.377], [-1.972, 4.311, 22.328], [-5.86, 7.04, 22.47], [1.144, 7.161, 23.208], [-2.736, 9.89, 23.461], [-0.308, 2.376, 23.174], [-4.2, 5.11, 23.308]]}}], "notes_on_the_results": {"notes": ["in all of its cells the two crystals have mixed, so the interface isn't abrupt: the barrier there is that of the mixed layer found, and not of the contact's own crystal and face, and the interface energy includes the heat of that reaction, as far as this thin cell and short search let it go", "the search could add or remove atoms at the chemical potentials given, as if from a reservoir, and the interface energy includes what that gained; had the two crystals been their only source, with pure elements left over, the same cells would give 0.65 J/m², or less if those elements reacted in turn"]}, "run_times": ["structure search with the learned potential PET-MAD, 2 runs (138 to 146 atoms): 829 to 1,036 s each on 16 vCPUs (AMD EPYC).", "r²SCAN relaxation in our DFT code, 2 runs (138 to 146 atoms): 169 to 444 s each on 16 vCPUs (AMD EPYC, Intel Xeon).", "r²SCAN single point in our DFT code (138 atoms): 789 s on 16 vCPUs (AMD EPYC).", "r²SCAN single point in our DFT code (146 atoms): 261 s on 16 vCPUs (AMD EPYC)."]}